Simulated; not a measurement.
{"formula": "Mg2RhSi", "space_group": "P6_3/mmc", "property": "relaxed structure and formation energy", "method": {"name": "r²SCAN", "program": "dft", "known_error": "On alloys and other crystals with few anions or none in our tests, it missed measured formation enthalpies by 0.05 eV per atom and volumes by 1.5% on average. Its competing phases and elements may have used one too. Put on one zero, their energies agreed within 0.13 meV per atom in nine of ten, but about one magnetic run in fifty ended in another state."}, "notes": ["A learned potential took the relaxation's first steps, and DFT finished it. No distortion of lower symmetry was looked for, except any that an order of spins or orbitals brings, so the crystal may be unstable against one.", "The hull is built from a list of measured and predicted phases of these elements, in the same method. Most of those were relaxed by a learned potential and then loosely by DFT, which in a few left the potential's cell as it was.", "In our tests the cohesive energies of 22 transition metals missed by 0.4 eV per atom on average, and a compound carries its elements' errors in proportion.", "The states at the Fermi level are averaged over about 0.1 eV.", "The formation energy is relative to hcp Mg, fcc Rh and diamond Si.", "Our list of phases has no other structure of this formula, so none was compared."], "values": {"formation_energy_eV_per_atom": -0.585, "energy_above_hull_meV_per_atom": 0, "cohesive_energy_eV_per_atom": 3.97, "band_gap_eV": 0.0, "states_at_fermi_level_per_eV_per_atom": 0.19, "unenhanced_sommerfeld_coefficient_mJ_per_K2_per_mol_of_atoms": 0.44, "density_g_per_cm3": 4.47, "volume_Å3_per_atom": 16.67, "magnetic_order": "none", "dimensions_of_bonding": 3, "is_polar": false, "nearest_neighbours_Å": {"Rh–Si": 2.41, "Mg–Si": 2.81}, "neighbours": {"Mg": "3 Si at 2.81 Å, 4 Rh (3 at 2.81 and 1 at 2.98 Å) and 4 Mg (3 at 2.85 and 1 at 2.91 Å)", "Rh": "3 Si at 2.41 Å and 8 Mg (6 at 2.81 and 2 at 2.98 Å)", "Si": "3 Rh at 2.41 Å and 6 Mg at 2.81 Å"}, "lowest_mixture_of_other_formulas": [{"formula": "MgRhSi", "space_group": "Pnma", "share_of_atoms": 0.75, "formation_energy_eV_per_atom": -0.745, "structure_is_from": "OQMD"}, {"formula": "Mg", "share_of_atoms": 0.25}], "energy_above_that_mixture_meV_per_atom": -26}, "structure": {"cell": {"a": 4.166, "c": 8.872}, "sites": [["Mg", "4f", "1/3", "2/3", 0.5858], ["Rh", "2c", "1/3", "2/3", 0.25], ["Si", "2b", 0, 0, 0.25]], "relaxed_in": "r²SCAN", "before_relaxation": {"source": "a calculated one from the Open Quantum Materials Database", "space_group": "P6_3/mmc", "cell": {"a": 4.199, "c": 8.877}, "sites": [["Mg", "4f", "1/3", "2/3", 0.5847], ["Rh", "2c", "1/3", "2/3", 0.25], ["Si", "2b", 0, 0, 0.25]]}}, "notes_on_the_results": {"notes": ["The relaxed crystal is itself among the listed phases, one from OQMD.", "No moments survive from a start with parallel spins."]}, "run_times": {"relaxation_and_ground_state": ["The learned potential PET-MAD, first guess at the structure, which DFT may not use (8 atoms): 17 s on 4 vCPUs (AMD EPYC).", "r²SCAN single point, 4 runs (8 atoms): from 5 s (324 k-points, light settings) to 16 s (324 k-points, spin-polarised, light settings) on 4 vCPUs (AMD EPYC), summing to 39 s.", "r²SCAN relaxation (8 atoms, 405 k-points, 5 steps): 13 s on 4 vCPUs (AMD EPYC).", "r²SCAN single point with band energies (8 atoms, 500 k-points, bands at 158 k-points): 15 s on 4 vCPUs (AMD EPYC).", "Together these used 5.6 vCPU-minutes."]}}